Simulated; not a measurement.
{"formula": "Li4SrN2", "space_group": "I4_1/amd", "property": "relaxed structure and formation energy", "method": {"name": "r²SCAN", "program": "dft", "known_error": "On compounds other than oxides and halides in our tests, it missed measured formation enthalpies by 0.06 eV per atom and volumes by 1.6% on average. Its competing phases and elements may have used any of our builds. Put on one zero, their energies agreed within 0.13 meV per atom in nine of ten, but about one magnetic run in fifty ended in another state."}, "notes": ["A learned potential took the relaxation's first steps, and DFT finished it. No distortion of lower symmetry was looked for, except any that an order of spins or orbitals brings, so the crystal may be unstable against one.", "The hull is built from a list of measured and predicted phases of these elements, in the same method. Most of those were relaxed by a learned potential and then loosely by DFT, which in a few left the potential's cell as it was.", "A label such as Li1 counts that element's sites, in the structure's order.", "The formation energy is relative to bcc Li, fcc Sr (ferromagnetic in r²SCAN, unlike the real metal; the moments lower that metal by about 8 meV per Sr atom) and N₂ molecules.", "Our list of phases has no other structure of this formula, so none was compared.", "The gap in r²SCAN is typically 20 to 30% too narrow, by our tests."], "structure": {"origin_choice": 2, "cell": {"a": 3.797, "c": 26.859}, "sites": [["Li", "8e", 0, 0.25, 0.3029], ["Li", "8e", 0, 0.25, 0.7711], ["Sr", "4a", 0, 0.75, 0.125], ["N", "8e", 0, 0.25, 0.0567]], "relaxed_in": "r²SCAN", "before_relaxation": {"source": "a calculated one from the Materials Project", "space_group": "I4_1/amd", "origin_choice": 2, "cell": {"a": 3.809, "c": 26.83}, "sites": [["Li", "8e", 0, 0.25, 0.3032], ["Li", "8e", 0, 0.25, 0.771], ["Sr", "4a", 0, 0.75, 0.125], ["N", "8e", 0, 0.25, 0.0567]]}}, "values": {"formation_energy_eV_per_atom": -0.531, "energy_above_hull_meV_per_atom": 0, "cohesive_energy_eV_per_atom": 3.06, "band_gap_eV": 1.33, "gap_is_direct": false, "least_direct_gap_eV": 1.58, "density_g_per_cm3": 2.46, "volume_Å3_per_atom": 13.83, "magnetic_order": "none", "dimensions_of_bonding": 3, "is_polar": false, "nearest_neighbours_Å": {"Li–N": 1.9, "Sr–N": 2.64}, "neighbours": {"Li1": "2 N at 1.90 Å (174° apart)", "Li2": "3 N (1 at 2.09 and 2 at 2.13 Å) [LiN₃ trigonal plane]", "Sr": "4 N at 2.64 Å [SrN₄ tetrahedron, angles 92 to 119°]", "N": "5 Li (2 at 1.90, 1 at 2.09 and 2 at 2.13 Å) and 2 Sr at 2.64 Å [NLi₅Sr₂ pentagonal bipyramid]"}, "shortest_distances_of_other_pairs_Å": {"Li–Li": 2.21, "Li–Sr": 2.79, "Sr–Sr": 3.8}, "lowest_mixture_of_other_formulas": [{"formula": "Li3N", "space_group": "P6/mmm", "share_of_atoms": 0.571, "formation_energy_eV_per_atom": -0.446, "structure_is_from": "the Materials Project"}, {"formula": "LiSrN", "space_group": "P4_2/mmc", "share_of_atoms": 0.429, "formation_energy_eV_per_atom": -0.609, "structure_is_from": "the Materials Project"}], "energy_above_that_mixture_meV_per_atom": -15}, "notes_on_the_results": {"notes": ["Through its 2 N, Li1 shares corners with 8 Li (Li–N–Li 87 to 174°) and 4 Sr. Through its 3 N, Li2 shares edges with 2 Li and 1 Sr, and corners with 8 Li (Li–N–Li 87 to 127°) and 4 Sr. Through its 4 N, Sr shares edges with 2 Li, and corners with 16 Li and 4 Sr (Sr–N–Sr 92°).", "The relaxed crystal is itself among the listed phases, one from the Materials Project, and the Materials Project or the COD lists a sample in its space group.", "No moments survive from a start with parallel spins.", "The band gap is indirect, from the zone-boundary point k = (0.5, 0, 0.5) to Γ. The least direct gap lies at Γ. Here k is in the reciprocal axes of the conventional cell."]}, "run_times": {"relaxation_and_ground_state": ["r²SCAN single point, 2 runs (14 atoms): 7 s (49 k-points, spin-polarised) and 8 s (200 k-points) on 4 vCPUs (AMD EPYC).", "r²SCAN relaxation (14 atoms, 49 k-points, 5 steps): 9 s on 4 vCPUs (AMD EPYC).", "r²SCAN single point with band energies, 2 runs (14 atoms, 49 k-points): 6 s (bands at 15 k-points) and 9 s (bands at 44 k-points) on 4 vCPUs (AMD EPYC).", "Together these used 2.6 vCPU-minutes."]}}